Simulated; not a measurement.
{"formula": "CoNbS2", "space_group": "P2_1/c", "property": "relaxed structure and formation energy", "method": {"name": "r²SCAN", "program": "dft", "known_error": "On magnetic metals in our tests, it missed measured formation enthalpies by 0.08 eV per atom and volumes by 2% on average. Its competing phases and elements may have used any of our builds. Put on one zero, their energies agreed within 0.13 meV per atom in nine of ten, but about one magnetic run in fifty ended in another state."}, "notes": ["A learned potential took the relaxation's first steps, and DFT finished it. No distortion of lower symmetry was looked for, except any that an order of spins or orbitals brings, so the crystal may be unstable against one.", "The hull is built from a list of measured and predicted phases of these elements, in the same method. Most of those were relaxed by a learned potential and then loosely by DFT, which in a few left the potential's cell as it was.", "In our tests the cohesive energies of 22 transition metals missed by 0.4 eV per atom on average, and a compound carries its elements' errors in proportion.", "The states at the Fermi level are averaged over about 0.1 eV.", "A label such as Co1 counts that element's sites, in the structure's order.", "Without a U, r²SCAN can turn an insulating sulfide or selenide with moments into a metal, as r²SCAN did GaV₄S₈ in our tests, though most such metals had no gap in HSE06 either.", "r²SCAN can give a metal moments that are too large, or that the real one lacks, and can choose the wrong order.", "r²SCAN puts the magnetic metals Cr, Fe and Co too low in energy beside many of their compounds, so this crystal's energy above the hull may be too high."], "values": {"formation_energy_eV_per_atom": -0.855, "energy_above_hull_meV_per_atom": 152, "cohesive_energy_eV_per_atom": 5.12, "band_gap_eV": 0.0, "states_at_fermi_level_per_eV_per_atom": 0.2, "unenhanced_sommerfeld_coefficient_mJ_per_K2_per_mol_of_atoms": 0.48, "density_g_per_cm3": 5.78, "volume_Å3_per_atom": 15.52, "magnetic_order": "antiferromagnetic", "kind_of_order_is_decided_in_this_method": true, "net_moment_μB_per_formula_unit": 0.0, "dimensions_of_bonding": 3, "is_polar": false, "nearest_neighbours_Å": {"Co–S": 2.15, "Nb–S": 2.41}, "neighbours": {"Co1 and Co2": "4 S at 2.15 to 2.27 Å and 3 Nb at 2.66 to 2.80 Å [CoS₄, with angles of 91 to 136°]", "Nb1": "6 S at 2.41 to 2.98 Å, 3 Co (1 at 2.70, 1 at 2.76 and 1 at 2.80 Å) and 4 Nb at 3.26 to 3.37 Å [NbS₆ octahedron, uneven bonds, angles 74 to 112°]", "Nb2": "5 S at 2.44 to 2.59 Å, 3 Co (2 at 2.66 and 1 at 2.67 Å) and 4 Nb at 3.26 to 3.37 Å [1 more S at 3.14 Å]", "S1 and S4": "2 Co at 2.15 to 2.25 Å and 2 Nb at 2.41 to 2.45 Å", "S2": "2 Co at 2.16 and 2.17 Å (92° apart) and 3 Nb (2 at 2.57 and 1 at 2.59 Å)", "S3": "2 Co at 2.27 Å (105° apart) and 4 Nb at 2.58 to 2.98 Å"}, "shortest_distances_of_other_pairs_Å": {"Co–Co": 3.12}, "lowest_mixture_of_other_formulas": [{"formula": "CoNb2S4", "space_group": "Pnnm", "share_of_atoms": 0.875, "formation_energy_eV_per_atom": -1.151, "structure_is_by_analogy": true}, {"formula": "Co", "share_of_atoms": 0.125}], "energy_above_that_mixture_meV_per_atom": 152}, "structure": {"cell": {"a": 5.699, "b": 12.952, "c": 8.804, "beta": 130.18}, "sites": [["Co", "4e", 0.2237, 0.1421, 0.3565], ["Co", "4e", 0.2386, 0.6398, 0.6072], ["Nb", "4e", 0.1767, 0.5642, 0.8727], ["Nb", "4e", 0.33, 0.063, 0.1266], ["S", "4e", 0.0947, 0.1985, 0.8735], ["S", "4e", 0.2186, 0.5732, 0.3724], ["S", "4e", 0.2976, 0.0779, 0.6238], ["S", "4e", 0.4014, 0.6991, 0.1222]], "relaxed_in": "r²SCAN", "before_relaxation": {"source": "a calculated one from the Alexandria database", "space_group": "Pnma", "cell": {"a": 5.682, "b": 3.349, "c": 13.031}, "sites": [["Co", "4c", 0.1382, 0.25, 0.1422], ["Nb", "4c", 0.2034, 0.25, 0.937], ["S", "4c", 0.1617, 0.25, 0.5777], ["S", "4c", 0.2841, 0.25, 0.3003]]}}, "notes_on_the_results": {"notes": ["The crystal's relaxation began in space group Pnma with 16 atoms in the primitive cell, and didn't keep that symmetry.", "Through its 4 S, each Co shares edges with 2 Nb, and corners with 4 Co (Co–S–Co 92 to 133°) and 7 Nb. Through its 6 S, Nb1 shares edges with 3 Co and 5 Nb, and corners with 6 Co and 3 Nb (Nb–S–Nb 71 to 173°). Through its 5 S, Nb2 shares edges with 1 Co and 4 Nb, and corners with 8 Co and 1 Nb (Nb–S–Nb 71°).", "The formation energy is relative to ferromagnetic fcc Co (lower in r²SCAN than its usual form), bcc Nb and orthorhombic S₈.", "Another structure of this formula, one built by analogy with a form of CoNbTe₂, in space group Cmce, lies 113 meV per atom above the crystal.", "Against the structure on which the magnetic orders were first compared, the lowest one's relaxation shifts atoms by up to 0.13 Å."]}, "run_times": {"relaxation_and_ground_state": ["The learned potential PET-OMat, first guess at the structure, which DFT may not use (16 atoms): 9 s on 4 vCPUs (Intel Xeon).", "r²SCAN single point, 2 runs (16 atoms): 18 s (140 k-points, light settings) and 41 s (40 k-points, spin-polarised) on 4 vCPUs (Intel Xeon).", "r²SCAN single point, 30 runs: from 9 s (16 atoms, 112 k-points, spin-polarised, light settings) to 7.8 min (64 atoms, 96 k-points, spin-polarised) on 16 vCPUs, summing to 37 min.", "r²SCAN relaxation, 11 runs: from 21 s (16 atoms, 140 k-points, spin-polarised, 8 steps) to 8.3 min (64 atoms, 48 k-points, spin-polarised, 10 steps) on 16 vCPUs, summing to 28 min.", "r²SCAN single point with band energies (64 atoms, 96 k-points, bands at 110 k-points, spin-polarised): 7.7 min on 16 vCPUs (Intel Xeon).", "Together these used 20 vCPU-hours."]}}